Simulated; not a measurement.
{"material": "Cu2ZrIn", "space_group": "Fm-3m (225)", "method": "Plane-wave PAW DFT in our DFT code, on a perfect, fully ordered crystal, which may really be disordered, or stable only at another pressure or temperature. The main method, r²SCAN, relaxed it at 0 K within its space group, and searched its primitive cell for a lower electronic or magnetic state. Its Fermi surface is in r²SCAN, PBEsol, LAK (the meta-GGA of Lebeda, Aschebrock and Kümmel), HSE06 and r²SCAN with spin–orbit coupling, all from that structure and any moments, with no further search. Spin–orbit coupling is left out unless it's named. The interpolated bands were cut into sheets at a row of energies, for a thermal mean at 295 K, and Chambers's formula was summed over the electrons' semiclassical orbits on them, without magnetic breakdown. Except in any section on phonons, the scattering isn't calculated. Every state is assumed to have either the same mean free path λ or the same relaxation time, whose size then cancels from the weak-field Hall coefficient.", "definitions": "The Hall tensor R is that of E = (R B) × J, and is negative for electrons. Its mean is a third of its trace. The Hall density is 1/|eR|, from that mean, and counts the carriers only for a single round pocket. ρλ is the resistivity times an equal path, and its mean is that of the mean conductivity. The Hall mobility is the size of the mean R over the mean resistivity, so in an anisotropic metal it mixes directions. It's left out where the anisotropy is extreme, or puts it above the mobility for every choice of axes. The ballistic conductance is per area of the named plane. x lies along a, y in the plane of a and b, and z at right angles to both.", "tests": "Our tests, as shares of a Hall tensor's largest component (or of 0.5e-10 m³/C, if that is more), for assumed scattering: in the main method, finer meshes and sheets moved about 4,000 metals' tensors at 0 K by a median 0.3%, about one in 100 by over 10%, and the worst by 56%. Our own sum over the triangles stands in for the orbits where the usual sheets failed, where ρλ differs over tenfold between directions, or where the tensors at 0 and 295 K lie very far apart. In PBEsol, VASP with BoltzTraP2 repeated 131 cells of up to 8 atoms within a median 2.5% for equal paths and 5% for equal times, though a tenth were over about 20% off, and the worst 73%. The finer settings moved the mean transverse magnetoresistance at 100 T nm by a median 0.3% of itself and up to 20%, where it's over 0.001%. HSE06's k-mesh is twice as coarse as the others', and neither it nor the phonons' meshes were tested.", "lab_check": "Our Hall coefficients missed their lab check, which was fixed beforehand for equal paths. In 15 nonmagnetic compounds at room temperature, two of them silicides and none an aluminide, the main method's differed from the measured ones by a median 59%, with one sign wrong, and 5 of 14 elements' signs were wrong too. For equal times the compounds' differed by 57%, with no sign wrong. With the phonons' own scattering they differed by 39%, with no sign wrong, in the 14 that gave a value. Most of the measurements are of films or were read off figures, and three doubtful ones were left out. Other studies of three of our worst misses, which we looked for only afterwards, differ from those used by up to tenfold and lie nearer to ours, so these figures may overstate our errors up to twofold.", "series": ["Crystals in Fm-3m with 1 In, 1 Zr and 2 X in the primitive cell: Hall coefficients", "Crystals in Fm-3m with 2 Cu, 1 In and 1 X in the primitive cell: Hall coefficients", "Crystals in Fm-3m with 2 Cu, 1 Zr and 1 X in the primitive cell: Hall coefficients"], "with_the_phonons'_scattering": {"method": "The linearised Boltzmann equation was solved at 295 K, at each functional's own 0 K lattice and without spin–orbit coupling, with harmonic phonons and their couplings from density-functional perturbation theory. It leaves out thermal expansion, anharmonicity, defects and all other scattering. The mean free path is ρλ over the resistivity, averaged over three axes.", "by_method": {"r²SCAN": {"Hall_coefficient_1e-10_m3_C": -2.42, "resistivity_uohm_cm": 15.5, "mean_free_path_nm": 8.44, "Hall_mobility_cm2_V_s": 16.0, "cell_lengths_A": [6.387, 6.387, 6.387]}, "PBEsol": {"Hall_coefficient_1e-10_m3_C": -2.43, "resistivity_uohm_cm": 15.3, "mean_free_path_nm": 8.39, "Hall_mobility_cm2_V_s": 16.0, "cell_lengths_A": [6.343, 6.343, 6.343]}, "RPBE": {"Hall_coefficient_1e-10_m3_C": -2.71, "resistivity_uohm_cm": 16.8, "mean_free_path_nm": 8.0, "Hall_mobility_cm2_V_s": 16.0, "cell_lengths_A": [6.504, 6.504, 6.504]}}, "the_resistivity's_lab_check": "This method missed its lab check. At room temperature the main method differed from the measured phonon-limited resistivities of 10 compounds by a factor of 1.6 on average (7 too low). Studies of one compound can differ by 70%. It differed from 16 less certain values, most of which include defects' resistance, by a factor of 1.9 on average (15 too low)."}, "Hall_coefficient_at_295_K_for_assumed_scattering_1e-10_m3_C": {"r²SCAN": {"equal_mean_free_paths": -2.27, "equal_relaxation_times": -2.42}, "PBEsol": {"equal_mean_free_paths": -2.27, "equal_relaxation_times": -2.44}, "LAK": {"equal_mean_free_paths": -2.19, "equal_relaxation_times": -2.34}, "HSE06": {"equal_mean_free_paths": -2.03, "equal_relaxation_times": -2.19}, "r²SCAN with spin–orbit coupling": {"equal_mean_free_paths": -2.27, "equal_relaxation_times": -2.42}}, "its_mean_for_equal_paths": {"sign": "All 5 methods with a value have it negative, though they share that assumption.", "range_across_methods_1e-10_m3_C": 0.24, "as_percent_of_their_mean_size": 11.0}, "from_that_mean": {"r²SCAN": {"sign": "as of electrons", "Hall_density_1e22_per_cm3": 2.76, "Hall_density_per_atom": 0.449, "Hall_mobility_for_each_nm_of_path_cm2_V_s": 1.73}, "PBEsol": {"sign": "as of electrons", "Hall_density_1e22_per_cm3": 2.75, "Hall_density_per_atom": 0.448, "Hall_mobility_for_each_nm_of_path_cm2_V_s": 1.74}, "LAK": {"sign": "as of electrons", "Hall_density_1e22_per_cm3": 2.85, "Hall_density_per_atom": 0.464, "Hall_mobility_for_each_nm_of_path_cm2_V_s": 1.66}, "HSE06": {"sign": "as of electrons", "Hall_density_1e22_per_cm3": 3.08, "Hall_density_per_atom": 0.501, "Hall_mobility_for_each_nm_of_path_cm2_V_s": 1.53}, "r²SCAN with spin–orbit coupling": {"sign": "as of electrons", "Hall_density_1e22_per_cm3": 2.76, "Hall_density_per_atom": 0.449, "Hall_mobility_for_each_nm_of_path_cm2_V_s": 1.73}}, "by_band_in_r²SCAN_for_equal_paths": {"about": "The bands near the Fermi level, upwards in energy, but for those with next to no part. Two that a screw axis sticks together on a face of the zone count as one.", "bands": [{"percent_of_the_conductivity": 100.0, "part_of_the_mean_Hall_coefficient_1e-10_m3_C": -2.27}]}, "magnetoresistance": {"about": "The rise of the resistivity in a field, in % and to no finer than 0.001, for equal paths. It depends only on the field times the path. A mean is over fields and currents along x, y and z. These values have no lab check.", "transverse_mean": {"r²SCAN": {"100 T nm": 0.2, "1000 T nm": 11.0}, "PBEsol": {"100 T nm": 0.21, "1000 T nm": 11.0}, "LAK": {"100 T nm": 0.19, "1000 T nm": 11.0}, "HSE06": {"100 T nm": 0.2, "1000 T nm": 11.0}, "r²SCAN with spin–orbit coupling": {"100 T nm": 0.2, "1000 T nm": 11.0}}, "longitudinal_mean": {"r²SCAN": {"100 T nm": 0.27, "1000 T nm": 14.0}, "PBEsol": {"100 T nm": 0.27, "1000 T nm": 14.0}, "LAK": {"100 T nm": 0.27, "1000 T nm": 14.0}, "HSE06": {"100 T nm": 0.27, "1000 T nm": 14.0}, "r²SCAN with spin–orbit coupling": {"100 T nm": 0.27, "1000 T nm": 14.0}}}, "Fermi_surface": {"r²SCAN": {"rho_lambda_1e-16_ohm_m2": 13.1, "mean_speed_1e5_m_s": 7.3, "ballistic_conductance_1e15_S_m2": {"(001)": 0.534, "(110)": 0.566, "(111)": 0.603}}, "PBEsol": {"rho_lambda_1e-16_ohm_m2": 13.0, "mean_speed_1e5_m_s": 6.84, "ballistic_conductance_1e15_S_m2": {"(001)": 0.539, "(110)": 0.571, "(111)": 0.606}}, "LAK": {"rho_lambda_1e-16_ohm_m2": 13.2, "mean_speed_1e5_m_s": 7.37, "ballistic_conductance_1e15_S_m2": {"(001)": 0.527, "(110)": 0.562, "(111)": 0.598}}, "HSE06": {"rho_lambda_1e-16_ohm_m2": 13.3, "mean_speed_1e5_m_s": 8.37, "ballistic_conductance_1e15_S_m2": {"(001)": 0.526, "(110)": 0.561, "(111)": 0.595}}, "r²SCAN with spin–orbit coupling": {"rho_lambda_1e-16_ohm_m2": 13.1, "mean_speed_1e5_m_s": 7.29, "ballistic_conductance_1e15_S_m2": {"(001)": 0.534, "(110)": 0.566, "(111)": 0.603}}}, "at_0_K": {"Hall_coefficient_1e-10_m3_C": {"r²SCAN": {"equal_mean_free_paths": -2.25, "equal_relaxation_times": -2.41}}, "largest_change_of_a_component_with_finer_meshes_and_sheets_in_r²SCAN": {"equal_mean_free_paths": {"1e-10_m3_C": 0.002, "percent_of_the_largest_component": 0.1}, "equal_relaxation_times": {"1e-10_m3_C": 0.001, "percent_of_the_largest_component": 0.0}}}, "copper_calculated_likewise": {"Hall_coefficient_at_295_K_1e-10_m3_C": {"with_the_phonons'_scattering": {"r²SCAN": -0.399, "PBEsol": -0.389, "RPBE": -0.477}, "equal_mean_free_paths": {"r²SCAN": -0.357, "PBEsol": -0.358, "LAK": -0.35, "HSE06": -0.375}, "equal_relaxation_times": {"r²SCAN": -0.452, "PBEsol": -0.453, "LAK": -0.444, "HSE06": -0.472}}, "transverse_magnetoresistance_at_100_T_nm_percent": {"r²SCAN": 0.027, "PBEsol": 0.027, "LAK": 0.027, "HSE06": 0.028}}, "structure_in_r²SCAN": {"conventional_cell": {"lengths_A": [6.3872, 6.3872, 6.3872], "angles_deg": [90.0, 90.0, 90.0]}, "primitive_vectors_A": [[0.0, 3.1936, 3.1936], [3.1936, 0.0, 3.1936], [3.1936, 3.1936, 0.0]], "fractional_sites": [["Cu", 0.25, 0.25, 0.25], ["Cu", 0.75, 0.75, 0.75], ["Zr", 0.0, 0.0, 0.0], ["In", 0.5, 0.5, 0.5]]}, "run_times": ["r²SCAN relaxation of the crystal, with a search for lower electronic states, in our DFT code (4 atoms): 38 s on 32 vCPUs (AMD EPYC 9755).", "r²SCAN Fermi sheets at 295 K, with their orbits in a magnetic field, in our DFT code (4 atoms): 54 s on 16 vCPUs (AMD EPYC 9755).", "r²SCAN Fermi sheets at 0 K, with their orbits in a magnetic field, in our DFT code, 2 runs (4 atoms): 11 s each on 16 vCPUs (AMD EPYC, Intel Xeon).", "PBEsol Fermi sheets at 295 K, with their orbits in a magnetic field, in our DFT code (4 atoms): 19 s on 16 vCPUs (Intel Xeon).", "LAK Fermi sheets at 295 K, with their orbits in a magnetic field, in our DFT code (4 atoms): 25 s on 16 vCPUs (Intel Xeon).", "HSE06 Fermi sheets at 295 K, with their orbits in a magnetic field, in our DFT code (4 atoms): 55 s on 16 vCPUs (Intel Xeon).", "r²SCAN with spin–orbit coupling Fermi sheets at 295 K, with their orbits in a magnetic field, in our DFT code (4 atoms): 39 s on 16 vCPUs (Intel Xeon).", "r²SCAN phonons and their Hall coefficient, in our DFT code (4 atoms): 310 s on 32 vCPUs (AMD EPYC).", "PBEsol relaxation of the crystal, with a search for lower electronic states, in our DFT code (4 atoms): 29 s on 32 vCPUs (AMD EPYC 9755).", "PBEsol phonons and their Hall coefficient, in our DFT code (4 atoms): 1,078 s on 32 vCPUs (Intel Xeon).", "RPBE relaxation of the crystal, with a search for lower electronic states, in our DFT code (4 atoms): 29 s on 32 vCPUs (Intel Xeon).", "RPBE phonons and their Hall coefficient, in our DFT code (4 atoms): 338 s on 32 vCPUs (Intel Xeon)."]}